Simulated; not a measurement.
{"formula": "CuAg6", "space_group": "C2/m", "property": "plasma frequency and Fermi velocity", "method": {"name": "r²SCAN", "program": "The DFT code and BoltzTraP2 26.3.1", "known_error": "In our tests on 28 metals, its plasma frequencies missed the measured ones by 13% in the median and were mostly too high, most of all in the magnets Fe and FeSn, at 1.7 and 2.6 times the measured."}, "notes": ["BoltzTraP2 interpolated the bands from 10966 irreducible k-points. The sums over the Fermi surface are at 300 K, without spin–orbit coupling. The plasma frequency is Drude's, unscreened. All electrons are taken to have one mean free path λ, which isn't calculated. Correlations that make electrons heavier are left out."], "caution": "The crystal's structure or ground state is in some doubt; see the notes after the results.", "structure": {"cell": {"a": 9.566, "b": 2.872, "c": 8.42, "beta": 93.98}, "sites": [["Cu", "2a", 0, 0, 0], ["Ag", "4i", 0.1396, 0, 0.5698], ["Ag", "4i", 0.299, 0, 0.1356], ["Ag", "4i", 0.4226, 0, 0.7297]], "relaxed_in": "r²SCAN", "starting_structure": "a calculated one from the Open Quantum Materials Database"}, "values": {"plasma_frequency_eV": 8.54, "rms_fermi_velocity_1e5_m_per_s": 13.3, "resistivity_times_mean_free_path_1e-16_ohm_m2": 9.19, "lowest_plasma_frequency_eV": 8.37, "highest_plasma_frequency_eV": 8.72, "resistivity_times_mean_free_path_along_best_axis_1e-16_ohm_m2": 8.97, "resistivity_times_mean_free_path_along_worst_axis_1e-16_ohm_m2": 9.43}, "ground_state": {"method": "r²SCAN", "program": "dft", "energy_above_hull_meV_per_atom": 49, "magnetic_order": "none"}, "notes_on_the_results": {"notes": ["The plasma frequency is 8.72 eV at 4° from the normal to the bc plane, 8.52 at 4° from c and 8.37 along b, with a root mean square of 8.54. On their own k-mesh, these sums have 0.26 states per eV and atom at the Fermi level.", "The resistivity times λ is 8.97 × 10⁻¹⁶ Ω m² normal to the bc plane, 9.18 along b and 9.43 along c, with a harmonic mean of 9.19.", "The remaining notes are on the crystal's structure and ground state.", "Another structure of this formula, one from OQMD in space group I4/mmm, lies 10 meV per atom below the crystal."]}, "run_times": {"this_property": ["r²SCAN single point with band energies, 23 runs (7 atoms, 400 k-points): from 13 s (bands at 320 k-points) to 39 s (bands at 997 k-points) on 16 vCPUs (Intel Xeon), summing to 9.2 min.", "BoltzTraP2, band interpolation and Boltzmann transport, 3 runs (7 atoms, 7 bands): from 12 s (181 irreducible k-points) to 18 s (1,226 irreducible k-points) on 4 vCPUs (Intel Xeon), summing to 47 s.", "BoltzTraP2, band interpolation and Boltzmann transport, 2 runs (7 atoms, 7 bands): 36 s (3,692 irreducible k-points) and 5.4 min (10,966 irreducible k-points) on 32 vCPUs.", "Together these used 5.7 vCPU-hours."]}}